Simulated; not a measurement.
{"formula": "VCo15Ni4", "space_group": "P4/mmm", "property": "Bader charges", "method": {"name": "r²SCAN, with Bader's analysis of the density", "program": "our DFT code", "known_error": "In our tests on over 100 crystals, our DFT code's and VASP's mean charges of an element differed by 0.01 e in the median, and by about 0.3 e at most, in perchlorates, where our DFT code's match a calculation with all the electrons."}, "notes": ["Sites are numbered by element in the order of the structure's list, and are given only where an element's atoms differ by 0.05 e or more.", "A Bader charge is not an oxidation state: in a salt it's usually smaller, and in an alloy it also counts how the atoms share the space.", "Our own script averages the atoms' charges, and gives any maximum of the density on a bond between two like atoms of a non-metal or metalloid to those atoms.", "Electrons between the atoms, as in an electride, count as an atom's unless the density has a maximum there.", "The remaining notes are on the crystal's structure and ground state.", "r²SCAN puts the magnetic metals Cr, Fe and Co too low in energy beside many of their compounds, so one that has been made can seem unstable, most of all where that element is among its competing phases.", "r²SCAN can give a metal moments that are too large, or that the real one lacks, and can choose the wrong order."], "values": {"mean_charges_e": {"V": 1.05, "Co": -0.01, "Ni": -0.22}, "charges_of_unlike_sites_e": {"Co1": -0.39, "Co2": 0.08, "Co3": 0.07, "Co4": 0.07, "Co5": -0.13, "Co6": 0.08}, "mean_basin_volumes_Å3": {"V": 9.3, "Co": 10.8, "Ni": 10.9}}, "structure": {"cell": {"a": 3.502, "c": 17.575}, "sites": [["V", "1a", 0, 0, 0], ["Co", "1c", 0.5, 0.5, 0], ["Co", "2e", 0, 0.5, 0.5], ["Co", "2h", 0.5, 0.5, 0.2016], ["Co", "2h", 0.5, 0.5, 0.4003], ["Co", "4i", 0, 0.5, 0.1035], ["Co", "4i", 0, 0.5, 0.3014], ["Ni", "2g", 0, 0, 0.2025], ["Ni", "2g", 0, 0, 0.401]], "relaxed_in": "r²SCAN", "starting_structure": "a calculated one from the Alexandria database"}, "ground_state": {"method": "r²SCAN", "program": "our DFT code", "energy_above_hull_meV_per_atom": 50, "magnetic_order": "ferrimagnetic"}, "run_times": {"this_property": ["Our DFT code, r²SCAN single point with Bader charges (20 atoms, 968 k-points, spin-polarised): 5.3 min on 16 vCPUs (Intel Xeon)."]}}